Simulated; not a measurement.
{"formula": "CaGd4O7", "space_group": "P-1", "property": "band gap and magnetic moments under pressure", "method": {"name": "r²SCAN, from cells of slightly less and more volume with the shape and atoms relaxed, at 0 K", "program": "dft", "known_error": "In our tests of r²SCAN on nine mostly stiff crystals without moments, the gap's dE/d ln V was on average 1.0 eV from the measured one and its dE/dP 7 meV per GPa, though a soft crystal's error per GPa can be many times that, and those tests say nothing of a magnet's slopes."}, "notes": ["The remaining notes are on the crystal's structure and ground state.", "The gap in r²SCAN is typically 20 to 30% too narrow, by our tests.", "r²SCAN can choose the wrong magnetic order, or give one to a crystal that really has none."], "caution": "The crystal's structure or ground state is in some doubt; see the notes after the results.", "structure": {"cell": {"a": 7.196, "b": 9.155, "c": 11.588, "alpha": 72.28, "beta": 80.93, "gamma": 89.94}, "sites": [["Ca", "2i", 0.1108, 0.3251, 0.0625], ["Ca", "2i", 0.2894, 0.068, 0.3404], ["Gd", "2i", 0.0195, 0.7168, 0.4281], ["Gd", "2i", 0.0924, 0.8681, 0.1245], ["Gd", "2i", 0.1875, 0.504, 0.7394], ["Gd", "2i", 0.2109, 0.9357, 0.6552], ["Gd", "2i", 0.3086, 0.4917, 0.2628], ["Gd", "2i", 0.3905, 0.6738, 0.9382], ["Gd", "2i", 0.4055, 0.1326, 0.8735], ["Gd", "2i", 0.4835, 0.2844, 0.571], ["O", "2i", 0.0268, 0.4744, 0.3858], ["O", "2i", 0.0496, 0.9735, 0.2837], ["O", "2i", 0.1075, 0.5863, 0.101], ["O", "2i", 0.1271, 0.1164, 0.9984], ["O", "2i", 0.1771, 0.7107, 0.8104], ["O", "2i", 0.194, 0.2641, 0.73], ["O", "2i", 0.2474, 0.8178, 0.5074], ["O", "2i", 0.2509, 0.1795, 0.4972], ["O", "2i", 0.3088, 0.7356, 0.2727], ["O", "2i", 0.3344, 0.2919, 0.1873], ["O", "2i", 0.3775, 0.8814, 0.9992], ["O", "2i", 0.4061, 0.4203, 0.9021], ["O", "2i", 0.4408, 0.0237, 0.7175], ["O", "2i", 0.4689, 0.5253, 0.6148]], "relaxed_in": "r²SCAN", "starting_structure": "a calculated one from the Materials Project"}, "values": {"gap_slope_with_pressure_meV_per_GPa": 16.3, "gap_slope_with_log_volume_eV": -2.11, "least_direct_gap_slope_with_log_volume_eV": -1.88, "log_moment_slope_with_log_volume": 0.02, "hydrostatic_bulk_modulus_GPa": 130}, "ground_state": {"method": "r²SCAN", "program": "dft", "energy_above_hull_meV_per_atom": 38, "band_gap_eV": 4.09, "magnetic_order": "ferrimagnetic", "kind_of_order_is_decided_in_this_method": false}, "notes_on_the_results": {"notes": ["With 2% less and more volume (steps of 0.02 in ln V), and the shape and atoms relaxed, in the same magnetic order, the pressure changes by +2.70 and −2.49 GPa, which is a bulk modulus of 130 GPa. Each 1% of volume changes a by 0.29%, b by 0.34% and c by 0.29%, and the angles too.", "The r²SCAN gap changes by +40 meV when squeezed and by −45 meV when stretched, so dE/d ln V is −2.11 eV and dE/dP is 16.3 meV per GPa.", "The least direct gap changes by +34 meV when squeezed and by −41 meV when stretched, so its dE/d ln V is −1.88 eV and its dE/dP is 14.5 meV per GPa.", "The integral of the spin density's size, which is 2.35 μB per atom, changes by −0.04% when squeezed and by +0.04% when stretched, so d ln m/d ln V is 0.02. The net moment doesn't change.", "The remaining notes are on the crystal's structure and ground state.", "The magnetic order is undecided, since the lowest states are too close to rank with confidence."]}, "run_times": {"this_property": ["r²SCAN relaxation in a fixed cell, 9 runs (48 atoms, 60 k-points, spin-polarised): from 3.5 min (3 steps) to 9.9 min (5 steps) on 16 vCPUs, summing to 69 min.", "r²SCAN single point with band energies, 3 runs (48 atoms, 60 k-points, spin-polarised): from 3.8 min (bands at 46 k-points) to 5.6 min (bands at 64 k-points) on 16 vCPUs (AMD EPYC), summing to 13 min.", "Together these used 22 vCPU-hours."]}}